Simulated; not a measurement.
{"formula": "Y3AuZn3", "space_group": "Imm2", "property": "orbital make-up of the electronic states", "method": {"name": "r²SCAN, with Löwdin's projections of the states", "program": "our DFT code", "known_error": "In our tests on 61 crystals, our DFT code and VASP agreed within 0.05 eV on a centre and 1 point on a share nine times in ten, but another choice of orbitals often changes a share by 10 to 60% of itself, and typically moves a centre by 0.1 eV, or by 0.3 for an early metal's d and 0.7 for a metal's p."}, "notes": ["Our DFT code projects the states on free atoms' orbitals, made orthogonal by Löwdin's method, and our own script averages over energy, so counts and shares are approximate.", "A shell's centre is the mean energy of the middle 80% of its filled states, over all its element's atoms, and its marks are the means around their 10% and 90% points. Its count includes its share of the bonds, so a formally empty shell has one too.", "In our tests against measurement (in arXiv:1505.05245 and arXiv:2007.11150), r²SCAN put the d states of Zn and Cd 1.6 to 3.2 eV too high.", "Energies are from the Fermi level, and states are counted down to −12 eV, or −17 for Y 4d and Zn 3d. A shell may have gaps between its marks, so its centre is a mean and needn't be a level. Weight in a distant band can pull a mark far out, and the centre too.", "Densities of states are of both spins, and are converged to about 5%, except beside narrow peaks and in dips. Those at the Fermi level are averaged over about 0.1 eV, so beside a steep edge they take in its tail.", "The rest of the states lies in shells that aren't named, such as most elements' outer s, or in no orbital, as between the atoms. Most metals' empty p shells aren't projected on, so their neighbours' counts and shares take in part of that weight.", "The d shell of Y is wide enough to take in part of the neighbours' states, so its weight in the filled states and at the Fermi level can be too high.", "These states are calculated without spin–orbit coupling, which would split Au 5d."], "caution": "The crystal's structure or ground state is in some doubt; see the notes after the results.", "values": {"filled_shells": {"Y 4d": {"electrons_per_atom": 2.3, "centre_eV": -1.74, "lower_mark_eV": -5.4, "upper_mark_eV": -0.2}, "Au 5d": {"electrons_per_atom": 9.6, "centre_eV": -5.14, "lower_mark_eV": -6.2, "upper_mark_eV": -4.3}, "Zn 3d": {"electrons_per_atom": 9.9, "centre_eV": -7.27, "lower_mark_eV": -7.6, "upper_mark_eV": -6.9}}, "states_at_the_fermi_level_per_eV_per_atom": 0.72, "mean_states_per_eV_per_atom_in_ranges_from_the_fermi_level": {"−1.5 to 0 eV": 0.64, "−0.3 to 0 eV": 0.79, "0 to 0.3 eV": 0.75, "0 to 1.5 eV": 0.7}, "shares_at_the_fermi_level_percent": {"Y 4d": 67, "Au 5d": 1, "Zn 3d": 1, "the rest": 31}, "states_at_the_fermi_level_per_eV_per_atom_of_its_element": {"Y 4d": 1.12, "Au 5d": 0.069, "Zn 3d": 0.012}}, "structure": {"cell": {"a": 3.702, "b": 4.389, "c": 19.272}, "sites": [["Y", "2a", 0, 0, 0], ["Y", "2a", 0, 0, 0.3807], ["Y", "2b", 0, 0.5, 0.1869], ["Au", "2b", 0, 0.5, 0.6246], ["Zn", "2a", 0, 0, 0.5455], ["Zn", "2a", 0, 0, 0.8273], ["Zn", "2b", 0, 0.5, 0.7581]], "relaxed_in": "r²SCAN", "starting_structure": "a calculated one from the Alexandria database"}, "ground_state": {"method": "r²SCAN", "program": "our DFT code", "energy_above_hull_meV_per_atom": 63, "magnetic_order": "ferromagnetic", "kind_of_order_is_decided_in_this_method": false}, "notes_on_the_results": {"notes": ["Within 1.5 eV of the Fermi level the density of states, per eV and atom and averaged over about 0.1 eV, is highest (0.85) at +0.90 eV. Within 1.5 eV of the Fermi level it is lowest (0.30) at the lower end of that range.", "The remaining notes are on the crystal's structure and ground state.", "The magnetic order is undecided, since the lowest states are too close to rank with confidence. DFT often gives a metal weak moments that the real one lacks, so this one's may not be real."]}, "run_times": {"this_property": ["Our DFT code, r²SCAN single point with density of states, 2 runs (7 atoms, 10×10×10 k-mesh, 18×18×18 k-mesh for the density of states, spin-polarised): 4.2 to 4.7 min each on 16 vCPUs (Intel Xeon)."]}}